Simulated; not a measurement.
{"property": "capture of carriers at a defect's level", "host": "α-quartz SiO₂", "formula": "SiO2", "space_group": "P3_221", "defect": "Mg on a site of Si next to P on a site of Si", "symbol": "Mg_Si–P_Si", "level": "(+2/+1)", "series": ["Capture at the levels of Mg_Si–P_Si in α-quartz SiO₂", "Capture at the (+2/+1) level of Mg_Si in α-quartz SiO₂, alone and with a neighbouring defect", "Capture at the (+2/+1) level of P_Si in α-quartz SiO₂, alone and with a neighbouring defect"], "method": "Every value is calculated by DFT, and not measured, in our plane-wave PAW DFT code. Each is under its method's name: the screened hybrid HSE06; DD-r²SCAN, which is r²SCAN with a share of 1/ε∞ = 0.417 of unscreened exact exchange; the middle-range hybrid HISS; or plain r²SCAN, whose gap is too narrow. The cell has 144 sites, on r²SCAN's lattice, with one mean-value k-point and smooth cutoffs centred on 510 eV (HSE06 and HISS) and 540 eV (DD-r²SCAN and r²SCAN). Each charge's start came from a search of many sites, shapes and spins in r²SCAN and HSE06, on an earlier build. HSE06 relaxed those starts. To find two states that a downhill path joins, one charge's structure is then given the other charge and relaxed. Each method relaxed both states at those spins, and followed each along the line through the minima, with closed shells kept unpolarised. Lower electronic states were searched for at both minima's structures, and not at the other points. The points take a looser SCF tolerance than the default, which moved a test's energy by under 0.2 meV. Where the carrier leaves its orbital on the defect, the difference of the two curves is extended as a straight line. Levels have Kumagai and Oba's correction (Phys. Rev. B 89, 195205), and count from that method's own band edges. The ions beyond the cell are added, as a second vibration that a point charge displaces, to the relaxation energies, Huang–Rhys factors, light, barriers and cross-sections. Cross-sections follow Alkauskas, Yan and Van de Walle (Phys. Rev. B 90, 075202), on each method's anharmonic curves. All take HSE06's electron–phonon coupling with the bands within 26 meV of the edge, uncorrected for the cell's charge, and a point charge's Sommerfeld factor at HSE06's harmonic mean mass. That analysis is by our own code. There is no spin–orbit coupling, dispersion term, vibrational entropy or narrowing of the gap by vibrations.", "lab_check": {"result": "This kind missed most of the marks that were set before it was compared with measurements. Only its levels passed. The figures are HSE06's, mostly for Si, Ge and GaN, and no gate oxide or silicon nitride was checked.", "levels": "Passed in HSE06 and DD-r²SCAN, and missed in the other two. 55 of 57 were found, and missed by 0.13 eV on average (10% of the gap), and by up to 0.67. DD-r²SCAN's missed by 0.13, HISS's by 0.18 and r²SCAN's by 0.28. Differences within a host missed by 0.14 eV, which is 90% of their mean size, though those over 0.2 eV had the right sign in 93% of pairs. The only three in oxides (Ga₂O₃ and ZnO) were all about 0.4 eV too shallow (34 to 71% of their depth). HSE06's gaps of GaN and AlN are 8% too narrow, and the other hybrids' 5 to 16% too wide. Oxides' gaps may be further off.", "relaxation_energies": "Missed. 20 were too large by 0.17 eV on average (53% of the measured mean), as an offset and not a factor, and the other hybrids' were larger still. In GaN about 0.07 eV of that comes from how the measured ones are defined. Changes within a host were good to 28%, and those over 0.1 eV had the right sign in 96% of pairs. Ten phonon energies were 37% too low, largely as they leave out the ions beyond the cell.", "light": "Missed. All 16 energies were too low, by 0.45 eV on average (17%; DD-r²SCAN's missed by 12% and HISS's by 11%) and by up to 1.3 in ZnO, though changes over 0.2 eV within a host all had the right sign. Ten widths in GaN were within 11% on average, but their order was unreliable.", "cross_sections": "Missed badly. 30 of 44 got a value. The 16 that release under three times their relaxation energy were off by a median factor of 10, and by up to 10⁵. The other 14 were off by a median factor of about 6,000, and by up to 10¹⁰ or more, nearly all too low, as were all 7 at attractive centres.", "barriers": "Missed. The cross-sections' own had a value for only 11, which missed by 0.02 eV on average, or as much as their size. Of the 16 classical barriers on the curves, 8 were under 0.1 eV, and the rest were 0.12 to 2.3 eV. So a high barrier or a small cross-section here doesn't show that the real capture is slow."}, "known_error": "A random sample, of 69 levels of 25 defects, was repeated in HSE06 in a cell about twice as large, at one k-point. In gaps over 2 eV the levels moved by 0.3% of the gap on average, the relaxation energies by 1.5% of their mean and the barriers by 5% of theirs. In narrower gaps those were 1.3%, 7% and 27%, the last mostly in a few cases. Cross-sections typically moved under twofold, but at worst by over 10⁵ (in Ge). By the later, fuller set of those repeats, about one in nine distances between the minima, and one in seven Huang–Rhys factors, moved by 10% or more. Searching 26 crossings in all coordinates changed their barriers by about 20% of their mean, and lowered 5 by over 0.1 eV. In a small cell, VASP's HSE06 repeated 172 sums of the two relaxation energies to 0.3% of their mean in the wider gaps, and to 0.5% in the narrower. In one more it ended in another electronic state, and was 55% higher. A barrier that rests on an extended curve is rough. Searching 61 defects again, with three times the random moves, found a lower state at 7 of their 183 stable charges (4%).", "definitions": "Q is the mass-weighted distance along the straight line from the higher charge's minimum (x = 0) to the lower's (x = 1). A charge's relaxation energy is its energy at the other's structure above its own minimum. Its phonon energy is from the cell's curvature along Q about that minimum, and its Huang–Rhys factor counts the phonons in its relaxation. A barrier on the curves is the least classical energy at which the two states meet, with the carrier at its band's edge. Tunnelling or a crossing off the line can make a real activation energy far lower, and a repulsive centre's field adds to it. Marcus's is (released − λ)²/4λ, for the mean relaxation energy λ, where the two are within twofold. A capture is inverted if it releases more than the final charge's relaxation energy. Light's energies are vertical ones, between the level and that band's edge. They're given where they lie in the gap and both charges keep the carrier on the defect, and don't show that it glows. A width is at half height, for a Gaussian. It takes one vibration along the line for all those in the cell, and so is narrower than they would give wherever soft and stiff ones both take part. A cross-section is for direct capture by many phonons alone, into one final structure, and is the coefficient over √(3kT/m), with the density-of-states mass. It leaves out capture through excited or hydrogen-like states, other vibrations, Auger capture and light, so a real one can be far larger. The carrier is taken to be in its band, though many oxides trap holes by themselves. A host's atom between the sites, with an empty site beside it, has sometimes just swung aside by about 1 Å, with its bonds whole. A small v is a vacancy.", "notes_with_values_in_HSE06_unless_they_name_another_method": ["Some of these results are doubtful; see the notes after them."], "band_gap_eV": {"HSE06": 7.82, "DD-r²SCAN": 10.58, "HISS": 8.97, "r²SCAN": 6.61}, "level_above_valence_band_eV": {"HSE06": 0.63, "DD-r²SCAN": 2.41, "HISS": 1.28, "r²SCAN": -0.14}, "distance_between_the_minima_u½Å": {"HSE06": 3.33, "DD-r²SCAN": 3.65, "HISS": 3.4, "r²SCAN": 3.17}, "longest_move_of_an_atom_Å": {"HSE06": 0.44, "DD-r²SCAN": 0.48, "HISS": 0.45, "r²SCAN": 0.4}, "part_of_each_relaxation_energy_from_ions_beyond_the_cell_eV": 0.33, "states": [{"charge": 2, "net_spin_μB": 1, "structure_in_HSE06": "One Mg lies between the sites, with 5 O at 1.88 to 2.31 Å. One P lies on a 4-fold site of Si, with 4 O at 1.48 to 1.55 Å. A 4-fold site of Si is empty, 1.60 Å from the Mg and 3.24 Å from the P. Those two atoms are 3.33 Å apart. Of the host's other atoms, these have drawn together: O–O from 2.65 to 1.46 Å.", "relaxation_energy_eV": {"HSE06": 1.35, "DD-r²SCAN": 1.68, "HISS": 1.62, "r²SCAN": 0.86}, "phonon_energy_meV": {"HSE06": 30, "DD-r²SCAN": 30, "HISS": 31, "r²SCAN": 27}, "Huang_Rhys_factor": {"HSE06": 37.0, "DD-r²SCAN": 47.0, "HISS": 44.0, "r²SCAN": 22.0}}, {"charge": 1, "net_spin_μB": 0, "structure_in_HSE06": "One Mg lies between the sites, with 4 O at 1.84 to 2.23 Å. One P lies on a 4-fold site of Si, with 4 O at 1.47 to 1.55 Å. A 4-fold site of Si is empty, 1.31 Å from the Mg and 3.29 Å from the P. Those two atoms are 3.30 Å apart. Of the host's other atoms, these have drawn together: O–O from 2.65 to 1.46 Å.", "relaxation_energy_eV": {"HSE06": 1.67, "DD-r²SCAN": 1.81, "HISS": 1.78, "r²SCAN": 1.48}, "phonon_energy_meV": {"HSE06": 34, "DD-r²SCAN": 33, "HISS": 35, "r²SCAN": 33}, "Huang_Rhys_factor": {"HSE06": 42.0, "DD-r²SCAN": 47.0, "HISS": 44.0, "r²SCAN": 38.0}}], "electron_capture": {"reaction": "Mg_Si–P_Si(+2) + e⁻ → Mg_Si–P_Si(+1)", "centre": "attractive", "energy_released_eV": {"HSE06": 7.19, "DD-r²SCAN": 8.17, "HISS": 7.7, "r²SCAN": 6.75}, "barrier_on_the_curves_eV": {"HSE06": "over 2.5", "DD-r²SCAN": "over 2.5", "HISS": "over 2.5", "r²SCAN": "over 2.5"}, "Marcus's_barrier_eV": {"HSE06": "over 2.5", "DD-r²SCAN": "over 2.5", "HISS": "over 2.5", "r²SCAN": "over 2.5"}, "emitted_light_eV": {"HSE06": 5.52, "DD-r²SCAN": 6.36, "HISS": 5.91, "r²SCAN": 5.27}, "its_width_at_0_K_eV": {"HSE06": 0.67, "DD-r²SCAN": 0.67, "HISS": 0.68, "r²SCAN": 0.66}, "absorbed_light_that_frees_the_carrier_eV": {"DD-r²SCAN": 9.86}, "doubts_on_the_cross_section": "In HSE06 the capture releases over three times its relaxation energy, where one vibration gives far too little, and other routes usually take over. An attractive centre often captures much faster through its hydrogen-like states.", "direct_multiphonon_cross_section_at_300_K_cm²": {"HSE06": "under 1e-24", "DD-r²SCAN": "under 1e-24", "HISS": "under 1e-24", "r²SCAN": "under 1e-24"}, "in_HSE06": {"coupling_eV_per_u½Å": 0.0068, "coupling_taken_at": "Mg_Si–P_Si(+1)", "Sommerfeld_factor_at_300_K": 51.0}}, "hole_capture": {"reaction": "Mg_Si–P_Si(+1) + h⁺ → Mg_Si–P_Si(+2)", "centre": "repulsive", "energy_released_eV": {"HSE06": 0.63, "DD-r²SCAN": 2.41, "HISS": 1.28, "r²SCAN": -0.14}, "barrier_rests_on_an_extended_curve_in": "r²SCAN", "barrier_on_the_curves_eV": {"HISS": 0.02}, "Marcus's_barrier_eV": {"HSE06": 0.13, "DD-r²SCAN": 0.06, "HISS": 0.03, "r²SCAN": 0.37}, "emitted_light_eV": {"DD-r²SCAN": 0.72}, "absorbed_light_that_frees_the_carrier_eV": {"HSE06": 2.3, "DD-r²SCAN": 4.22, "HISS": 3.06, "r²SCAN": 1.34}, "doubts_on_the_cross_section": "A point charge overstates the repulsion of so heavy or weakly screened a carrier.", "direct_multiphonon_cross_section_at_300_K_cm²": {"HSE06": "under 1e-24", "DD-r²SCAN": "under 1e-24", "HISS": 1.4e-24, "r²SCAN": "under 1e-24"}, "in_HSE06": {"coupling_eV_per_u½Å": 0.012, "coupling_taken_at": "Mg_Si–P_Si(+2)", "Sommerfeld_factor_at_300_K": 4.2e-10}}, "agreement_between_methods": {"the_level_lies": {"in the gap's lower half": "HSE06, DD-r²SCAN and HISS", "outside the gap": "r²SCAN"}, "the_lower_barrier_on_the_curves_is": {"the hole's": "HSE06, DD-r²SCAN, HISS and r²SCAN"}, "the_electron's_capture_is": {"inverted": "HSE06, DD-r²SCAN, HISS and r²SCAN"}, "the_hole's_capture_is": {"not inverted": "HSE06, HISS and r²SCAN", "inverted": "DD-r²SCAN"}, "range_of_λ_among_the_hybrids_as_percent_of_its_mean": 14}, "atoms_in_HSE06": {"orbital_that_takes_the_carrier": "By Löwdin's projections at x = 0.5 and one k-point, which can make like atoms differ, it has 76% on O7 (mostly p) and 11% on O11 (mostly p), and 1% on the half of the atoms that is furthest from the defect.", "bonds_and_near_distances_that_change_most_Å_from_+2_to_+1": ["O9–Mg1 2.313 → 2.879", "O7–Mg1 2.071 → 1.841", "O1–Mg1 2.711 → 2.510", "Si1–O7 1.675 → 1.562", "O8–Mg1 2.168 → 2.232", "O10–Si1 1.595 → 1.638"], "columns": "atom | place at x = 0, in Å from the defect's middle | move to x = 1, in Å | moments at x = 0 and 1, in μB | Bader charges likewise", "nearest_atoms": ["Mg1 | 0.68 0.19 1.17 | -0.30 -0.32 -0.01 | 0.01 0.00 | 1.78 1.77", "P1 | -1.10 0.98 -1.53 | -0.02 0.02 -0.03 | 0.00 0.00 | 3.95 3.94", "O1 | 0.98 -2.22 -0.04 | 0.04 0.04 -0.11 | 0.03 0.00 | -0.75 -0.77", "O2 | -0.26 0.43 -0.45 | 0.03 0.05 -0.07 | 0.00 0.00 | -1.60 -1.60", "O3 | 1.94 -1.32 0.60 | 0.02 0.02 -0.04 | 0.00 0.00 | -0.93 -0.92", "O4 | -0.23 1.60 -2.63 | -0.06 0.04 -0.05 | 0.00 0.00 | -1.64 -1.64", "O5 | -1.99 -0.07 -2.23 | -0.01 0.01 -0.02 | 0.00 0.00 | -1.63 -1.63", "O6 | -2.06 2.05 -0.97 | -0.03 0.00 -0.01 | 0.00 0.00 | -1.63 -1.64", "O7 | -0.52 -1.32 1.92 | -0.02 -0.15 0.09 | 0.81 0.00 | -0.94 -1.65", "O8 | -0.23 1.42 2.71 | -0.03 -0.04 -0.03 | 0.00 0.00 | -1.69 -1.69", "O9 | 1.65 2.29 1.30 | 0.07 0.12 0.08 | 0.00 0.00 | -1.69 -1.68", "Si1 | -2.16 -1.38 2.28 | 0.09 -0.01 0.04 | 0.03 0.00 | 3.33 3.33", "O10 | -2.99 -0.95 0.99 | 0.03 0.02 0.04 | 0.01 0.00 | -1.66 -1.68", "O11 | -2.09 -0.25 3.44 | -0.17 0.04 0.03 | 0.10 0.00 | -1.61 -1.67"]}, "curves_in_HSE06": {"columns": "x | Q in u½Å | the cell's energy in eV above its own minimum, of Mg_Si–P_Si(+2) | of Mg_Si–P_Si(+1). Brackets mark a point that the curve leaves out, as one charge's electrons are changing their state there or before it, and a dash one that wasn't obtained.", "points": ["-1.19 | -3.96 | 2.690 | 6.910", "-0.95 | -3.16 | 1.470 | 5.142", "-0.67 | -2.24 | 0.647 | 3.667", "-0.35 | -1.18 | 0.160 | 2.394", "0.00 | 0.00 | 0.000 | 1.339", "0.25 | 0.83 | 0.071 | 0.775", "0.50 | 1.67 | 0.276 | 0.357", "0.75 | 2.50 | 0.603 | 0.093", "1.00 | 3.33 | 1.015 | 0.000", "1.31 | 4.37 | (1.550) | 0.156", "1.60 | 5.35 | – | 0.615", "1.90 | 6.33 | – | 1.411", "2.20 | 7.34 | – | 2.606"]}, "host_crystal": {"primitive_cell_Å": ["4.9192 0.0000 0.0000", "-2.4596 4.2602 0.0000", "0.0000 0.0000 5.4160"], "supercell_matrix": [[-2, 1, 0], [-2, -3, 0], [2, 1, 2]], "nearest_image_Å": 13, "means_over_directions_in_r²SCAN": {"optical_permittivity": 2.4, "static_permittivity": 4.5, "mean_longitudinal_optical_phonon_meV": 124}, "masses_of_one_band_and_valley_in_HSE06": {"electron": {"density_of_states": 0.49, "harmonic_mean": 0.49}, "hole": {"density_of_states": 4.2, "harmonic_mean": 3.0}}}, "notes_on_the_results": {"notes_with_values_in_HSE06_unless_they_name_another_method": ["In Mg_Si–P_Si(+2), Mg has left its site.", "In Mg_Si–P_Si(+1), Mg has left its site.", "In r²SCAN the search's lowest Mg_Si–P_Si(+1) had a net spin of 2 μB, but that method's values here are at HSE06's spin.", "In r²SCAN the level lies outside the gap, so one of the two charges would give up its carrier to a band.", "In r²SCAN the relaxation energy of Mg_Si–P_Si(+2) is from a calculated point that the curves leave out, where the carrier has partly spread. The extended curve passes above it, at 1.08 eV, since the spreading lowers that point and the extension can overshoot, so the hole's barrier is rough.", "A level that involves a strongly relaxed state can depend on the cell. "]}, "run_times": ["HSE06 relaxation and search for lower electronic states in our DFT code, 3 runs (144 atoms): 20 to 22 s each on one H100.", "HSE06 in our DFT code: both charges' relaxations, the points of both curves, and the searches for lower electronic states (144 atoms): 124 s on one H100.", "HSE06 relaxation of the perfect supercell, and band edges in the primitive cell, in our DFT code (144 atoms): 15 s on one H200.", "HSE06 electron–phonon couplings with the band edges in our DFT code (144 atoms): 111 s on one H100.", "DD-r²SCAN in our DFT code: both charges' relaxations, the points of both curves, and the searches for lower electronic states (144 atoms): 250 s on one H100.", "DD-r²SCAN relaxation of the perfect supercell, and band edges in the primitive cell, in our DFT code (144 atoms): 14 s on one H200.", "HISS in our DFT code: both charges' relaxations, the points of both curves, and the searches for lower electronic states (144 atoms): 196 s on one H100.", "HISS relaxation of the perfect supercell, and band edges in the primitive cell, in our DFT code (144 atoms): 24 s on one H200.", "r²SCAN in our DFT code: both charges' relaxations, the points of both curves, and the searches for lower electronic states (144 atoms): 578 s on 32 vCPUs (AMD EPYC 9755).", "r²SCAN relaxation of the perfect supercell, and band edges in the primitive cell, in our DFT code (144 atoms): 10 s on 32 vCPUs (AMD EPYC)."]}